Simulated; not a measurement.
{"formula": "MnAgAuZn", "space_group": "F-43m", "property": "magnetic moments under pressure", "method": {"name": "r²SCAN, from cells of slightly less and more volume with the shape and atoms relaxed, at 0 K", "program": "dft", "known_error": "In our tests of r²SCAN on three strongly magnetic metals, the net moment's fall with pressure was within 12% of the measured one in two of them, but three times too small in YFe₂, and in 29 crystals whose d ln m/d ln V was 1 or more, another meta-GGA found no magnetic order in half, and typically differed by a factor of two in the rest."}, "notes": ["The values leave out spin–orbit coupling.", "The remaining notes are on the crystal's structure and ground state.", "r²SCAN can give a metal moments that are too large, or that the real one lacks, and can choose the wrong order."], "structure": {"cell": {"a": 6.343}, "sites": [["Mn", "4a", 0, 0, 0], ["Ag", "4c", 0.25, 0.25, 0.25], ["Au", "4d", 0.75, 0.75, 0.75], ["Zn", "4b", 0.5, 0.5, 0.5]], "relaxed_in": "r²SCAN", "starting_structure": "a calculated one from the Alexandria database"}, "values": {"log_moment_slope_with_log_volume": 0.29, "hydrostatic_bulk_modulus_GPa": 116}, "ground_state": {"method": "r²SCAN", "program": "dft", "energy_above_hull_meV_per_atom": 45, "magnetic_order": "ferromagnetic"}, "notes_on_the_results": {"notes": ["With 2% less and more volume (steps of 0.02 in ln V), and the shape and atoms relaxed, in the same magnetic order, the pressure changes by +2.43 and −2.20 GPa, which is a bulk modulus of 116 GPa.", "The integral of the spin density's size, which is 1.17 μB per atom, changes by −0.61% when squeezed and by +0.57% when stretched, so d ln m/d ln V is 0.29. The net moment changes by −0.029 and +0.025 μB per formula unit."]}, "run_times": {"this_property": ["r²SCAN relaxation in a fixed cell, 3 runs (4 atoms, 15×15×15 k-mesh, spin-polarised, 1 step): 11 to 19 s each on 16 vCPUs (Intel Xeon), summing to 41 s."]}}